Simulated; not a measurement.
{"material": "amorphous SiO₂/largely crystalline HfO₂ with an oxide layer of 75% La and 25% Ac", "family": "dipole layers between amorphous silica and largely crystalline hafnia", "design": {"dopant": "Ac", "codopant": "La", "share": 75}, "added_cations_1e14_per_cm2": {"Ac": 1.81, "La": 5.44}, "method": "Learned potentials made this structure. NEP89 quenched the two films, and PET-MAD relaxed them, and then, with every mass set to 25 u, melted the middle of the stack at 5000 K, held it at 3200 K for 4.5 ps, cooled it to 1400 K in 9 ps and then to 100 K, and relaxed it. r²SCAN at 500 eV (PAW, Γ point, dipole correction) then relaxed it for up to 12 steps, towards 0.12 eV/Å. Atoms tagged 0 stayed where the potentials put them, and those tagged 2 moved as one body. The undoped stacks' and crystalline oxides' values were calculated beforehand in the DFT code, with the same PAW files. A threshold shift is the vacuum step of a blank, which is the same stack with a layer of HfO₂, less this stack's.", "check_against_measurements": "This method missed its check: for six elements, differences between mean shifts were 0.32 V off, where 0.25 was allowed and predicting no change gives 0.44. That supports a large change's direction, and not its size. The other quantities are unchecked. No measured shift was compared for Ac.", "limits": "There is no silicon channel, gate metal or fixed charge, and the layer was put at the interface by hand. The potentials have no explicit long-range electrostatics. PET-MAD's energies favour large dipoles more than r²SCAN's do, so it probably exaggerates differences between layers. The slab's free faces can set its gap. The melt's height is fixed by an assumed volume for each oxide, which the added thickness mostly repeats.", "note": "This is one small glass. Its step scatters from glass to glass by 0.6 to 1.2 V, depending on the layer, so only the mean of many is a prediction. A state's shares are as the DFT code divides it among the atoms, and another division would give other shares.", "zero_of_the_shifts": "The blank only adds HfO₂ to HfO₂, which should shift nothing, yet its vacuum step lies 0.26 ± 0.05 V from that of the stack with no layer, for an unknown cause. So the zero of these shifts is unsure by about that much, and those from the blank were mostly more negative than the measured ones.", "threshold_shift_of_all_cells_V": {"mean": -0.598, "standard_error": 0.068, "cells": 128, "mean_from_the_stack_with_no_layer": -0.333}, "r2SCAN": {"vacuum_step_hafnia_less_silica_eV": -0.717, "slab_gap_eV": 3.766, "highest_filled_state_shares": {"Si": 0.01, "O": 0.94, "Hf": 0.03, "La": 0.01, "Ac": 0.01}, "lowest_empty_state_shares": {"Si": 0.01, "O": 0.07, "Hf": 0.0, "La": 0.92, "Ac": 0.0}, "threshold_shift_V": -1.305, "largest_force_left_eV_per_angstrom": 0.275, "dopants": {"Ac": {"effective_coordination_number": 6.54, "oxygen_bond_angstrom": 2.57, "share_of_its_oxygens_on_Si": 0.36, "share_of_its_oxygens_on_Hf": 0.71}, "La": {"effective_coordination_number": 4.99, "oxygen_bond_angstrom": 2.413, "share_of_its_oxygens_on_Si": 0.79, "share_of_its_oxygens_on_Hf": 0.25}}, "Si_O_Si_bridges": 37, "oxygens_on_one_Si": 22, "O_O_bonds": 0}, "structure_from_the_learned_potentials": {"cell_angstrom": [10.5, 10.5, 30.0], "elements": "Si O Si O Si O Si Si O O O Si O Si O O O Si O O O O Si O Si O O O O Si O O O O O O Si Si Si Si Si O O O O O Si O O O O O O O O O Si O O O Si Si O O O Si O Si O O Si Si O O Hf Hf O O Hf O Hf O O O O Hf Hf O Hf O Hf O O Hf O O O O O Hf O Hf O O O O Hf O O O O Hf O O Hf O O Hf Hf O O Hf O Hf Hf O Hf O O O Hf O O O Hf O O O O O O Hf Hf O O La O Ac Ac La O O La O La O O La O O O O La O", "tags": "01010000111111011111110110011001001011101000011110000010000101001101001012122112212112211222111221112121111122121111221112221212122122122212122211111111111111111111", "positions_angstrom": [[3.743, 9.258, 7.447], [4.818, 1.52, 11.257], [0.996, 9.025, 6.605], [1.207, 1.942, 10.682], [5.669, 6.847, 7.613], [3.729, 0.395, 7.66], [1.188, 6.043, 6.286], [9.689, 3.949, 6.054], [6.622, 1.141, 13.636], [4.179, 1.427, 17.164], [7.652, 3.266, 12.409], [8.691, 1.519, 9.507], [1.603, 7.45, 10.356], [1.367, 3.529, 11.066], [6.398, 7.084, 9.038], [0.602, 7.047, 15.906], [4.058, 2.139, 14.569], [4.362, 7.89, 13.194], [0.491, 4.472, 10.002], [8.872, 0.597, 10.767], [2.776, 8.151, 12.751], [0.255, 0.367, 12.804], [3.985, 4.706, 6.407], [5.69, 3.886, 10.66], [1.391, 0.658, 11.683], [5.349, 4.508, 5.481], [6.988, 3.467, 7.315], [8.363, 3.107, 9.962], [9.36, 9.486, 14.875], [10.188, 5.199, 8.72], [9.614, 4.097, 7.682], [8.652, 2.322, 14.775], [8.946, 6.193, 9.004], [3.477, 3.138, 6.646], [2.224, 5.773, 12.011], [4.702, 2.614, 8.727], [3.526, 1.109, 15.757], [0.981, 5.527, 16.317], [4.524, 2.766, 10.332], [4.295, 1.884, 7.343], [7.352, 3.882, 10.965], [2.595, 9.152, 6.298], [4.532, 5.652, 7.658], [8.241, 4.316, 5.349], [0.747, 9.041, 8.216], [3.107, 3.642, 10.632], [1.556, 7.233, 12.023], [8.122, 8.054, 10.82], [10.205, 4.489, 16.201], [8.18, 1.117, 6.311], [0.695, 7.567, 5.939], [9.844, 1.242, 8.32], [0.072, 10.287, 6.117], [0.232, 5.026, 5.468], [1.515, 9.972, 10.566], [2.716, 5.594, 5.882], [6.854, 4.629, 6.164], [5.634, 1.477, 6.53], [7.288, 1.22, 8.722], [7.515, 5.484, 10.944], [9.772, 1.103, 6.669], [7.341, 2.589, 13.844], [5.046, 8.304, 7.11], [3.22, 8.6, 8.84], [2.725, 0.627, 12.602], [7.783, 6.774, 9.987], [6.85, 6.189, 6.673], [1.708, 8.825, 9.498], [0.929, 5.877, 7.897], [10.278, 2.436, 5.87], [4.158, 8.719, 16.057], [7.044, 1.832, 7.226], [0.241, 7.825, 12.686], [3.079, 3.096, 22.638], [4.662, 0.673, 13.075], [1.83, 6.588, 24.225], [5.933, 4.843, 24.648], [0.996, 3.546, 12.618], [2.934, 9.97, 20.495], [0.684, 4.839, 24.651], [1.831, 3.091, 24.224], [6.904, 1.991, 17.558], [8.328, 3.09, 22.639], [6.866, 1.471, 20.413], [1.507, 0.081, 19.252], [9.742, 8.339, 23.12], [7.08, 3.091, 24.225], [4.327, 7.586, 14.82], [3.075, 3.228, 20.497], [0.686, 8.339, 24.645], [4.493, 8.343, 23.12], [5.607, 10.092, 22.835], [4.918, 6.563, 12.48], [5.471, 5.103, 19.025], [10.013, 1.448, 16.998], [0.686, 1.341, 24.648], [8.327, 6.594, 22.638], [9.509, 1.309, 20.856], [7.022, 4.631, 20.247], [5.586, 8.378, 19.123], [3.126, 4.844, 24.597], [8.228, 6.678, 20.446], [0.356, 6.587, 22.835], [5.705, 4.763, 17.081], [4.28, 8.319, 21.001], [4.306, 4.909, 20.978], [5.443, 1.285, 18.776], [4.59, 3.184, 19.157], [0.358, 3.091, 22.834], [3.077, 10.09, 22.637], [1.829, 8.151, 20.212], [9.743, 4.839, 23.122], [5.421, 8.554, 17.014], [1.391, 5.641, 17.928], [0.02, 1.364, 18.886], [2.672, 8.699, 16.65], [8.377, 1.344, 24.596], [1.829, 10.089, 24.222], [8.152, 10.028, 20.409], [1.412, 2.86, 19.372], [3.815, 1.356, 20.933], [9.743, 1.342, 23.121], [5.935, 1.341, 24.65], [7.079, 6.592, 24.224], [8.12, 3.014, 20.599], [3.128, 8.341, 24.595], [3.016, 6.624, 20.591], [3.127, 1.343, 24.59], [9.422, 8.358, 20.96], [8.374, 4.842, 24.593], [4.493, 4.842, 23.121], [9.599, 6.403, 18.99], [8.378, 8.342, 24.597], [8.327, 10.093, 22.639], [0.24, 4.711, 19.356], [5.607, 3.092, 22.836], [3.078, 6.592, 22.638], [5.936, 8.344, 24.647], [1.931, 0.933, 15.606], [0.354, 10.09, 22.835], [4.181, 6.677, 18.947], [4.495, 1.341, 23.119], [7.081, 10.091, 24.226], [5.606, 6.593, 22.833], [9.364, 10.064, 18.738], [1.056, 9.156, 14.616], [6.954, 8.392, 20.682], [8.067, 0.098, 16.507], [0.634, 8.28, 18.193], [8.759, 9.564, 12.382], [6.8, 10.036, 18.744], [6.524, 3.703, 14.697], [4.466, 4.63, 15.187], [2.173, 4.724, 15.521], [7.984, 3.83, 16.719], [1.779, 5.018, 20.621], [5.167, 9.235, 12.806], [0.577, 2.668, 14.691], [4.234, 10.177, 15.166], [4.3, 10.036, 19.093], [6.813, 6.699, 18.885], [9.493, 4.824, 21.041], [3.948, 5.954, 10.566], [9.295, 3.244, 18.934]]}, "structure_after_r2SCAN": {"cell_angstrom": [10.5, 10.5, 30.0], "elements": "Si O Si O Si O Si Si O O O Si O Si O O O Si O O O O Si O Si O O O O Si O O O O O O Si Si Si Si Si O O O O O Si O O O O O O O O O Si O O O Si Si O O O Si O Si O O Si Si O O Hf Hf O O Hf O Hf O O O O Hf Hf O Hf O Hf O O Hf O O O O O Hf O Hf O O O O Hf O O O O Hf O O Hf O O Hf Hf O O Hf O Hf Hf O Hf O O O Hf O O O Hf O O O O O O Hf Hf O O La O Ac Ac La O O La O La O O La O O O O La O", "tags": "01010000111111011111110110011001001011101000011110000010000101001101001012122112212112211222111221112121111122121111221112221212122122122212122211111111111111111111", "positions_angstrom": [[3.743, 9.258, 7.447], [4.902, 1.822, 11.286], [0.996, 9.025, 6.605], [1.259, 2.06, 10.606], [5.669, 6.847, 7.613], [3.729, 0.395, 7.66], [1.188, 6.043, 6.286], [9.689, 3.949, 6.054], [6.535, 1.499, 13.872], [3.99, 2.063, 16.933], [7.504, 3.304, 12.251], [8.677, 1.606, 9.486], [1.537, 7.521, 10.366], [1.381, 3.621, 11.046], [6.398, 7.084, 9.038], [0.496, 7.558, 15.756], [3.91, 2.568, 14.321], [4.303, 8.217, 13.189], [0.472, 4.544, 10.015], [8.846, 0.765, 10.79], [2.79, 8.42, 12.542], [0.27, 0.407, 12.612], [3.985, 4.706, 6.407], [5.667, 4.146, 10.474], [1.441, 0.758, 11.575], [5.349, 4.508, 5.481], [6.988, 3.467, 7.315], [8.32, 3.221, 9.854], [9.271, 9.918, 14.77], [10.188, 5.199, 8.72], [9.614, 4.097, 7.682], [8.526, 2.974, 14.72], [8.946, 6.193, 9.004], [3.477, 3.138, 6.646], [2.253, 5.969, 12.132], [4.702, 2.614, 8.727], [3.363, 1.626, 15.556], [0.946, 6.138, 16.344], [4.518, 2.975, 10.282], [4.295, 1.884, 7.343], [7.313, 4.018, 10.85], [2.595, 9.152, 6.298], [4.532, 5.652, 7.658], [8.241, 4.316, 5.349], [0.747, 9.041, 8.216], [3.104, 3.836, 10.59], [1.538, 7.408, 12.044], [8.138, 8.172, 10.716], [10.183, 5.079, 16.578], [8.18, 1.117, 6.311], [0.695, 7.567, 5.939], [9.844, 1.242, 8.32], [0.072, 10.287, 6.117], [0.232, 5.026, 5.468], [1.612, 10.109, 10.43], [2.716, 5.594, 5.882], [6.854, 4.629, 6.164], [5.634, 1.477, 6.53], [7.288, 1.22, 8.722], [7.557, 5.605, 10.989], [9.772, 1.103, 6.669], [7.193, 2.996, 13.796], [5.046, 8.304, 7.11], [3.22, 8.6, 8.84], [2.763, 0.751, 12.491], [7.809, 6.845, 9.964], [6.85, 6.189, 6.673], [1.714, 8.864, 9.486], [0.929, 5.877, 7.897], [10.278, 2.436, 5.87], [3.972, 9.223, 15.988], [7.044, 1.832, 7.226], [0.222, 7.983, 12.698], [2.845, 3.757, 22.35], [4.648, 0.978, 13.065], [1.596, 7.249, 23.936], [5.699, 5.503, 24.36], [1.019, 3.672, 12.586], [2.716, 10.608, 20.225], [0.45, 5.5, 24.362], [1.597, 3.751, 23.936], [6.712, 2.648, 17.377], [8.094, 3.75, 22.35], [6.632, 2.109, 20.204], [1.275, 0.734, 19.033], [9.508, 8.999, 22.832], [6.846, 3.752, 23.936], [4.046, 8.029, 14.805], [2.846, 3.888, 20.212], [0.452, 9.0, 24.356], [4.259, 9.003, 22.832], [5.373, 10.753, 22.546], [4.887, 6.8, 12.662], [5.238, 5.766, 18.744], [9.902, 2.063, 16.751], [0.451, 2.002, 24.359], [8.093, 7.254, 22.349], [9.285, 1.97, 20.62], [6.787, 5.248, 19.939], [5.368, 9.023, 18.939], [2.892, 5.505, 24.308], [8.017, 7.316, 20.171], [0.122, 7.248, 22.546], [5.53, 5.429, 16.8], [4.049, 8.951, 20.726], [4.072, 5.573, 20.689], [5.214, 1.935, 18.572], [4.355, 3.852, 18.87], [0.124, 3.752, 22.546], [2.843, 10.751, 22.348], [1.594, 8.819, 20.019], [9.509, 5.499, 22.833], [5.306, 9.129, 16.835], [1.408, 6.44, 17.918], [-0.192, 2.017, 18.657], [2.507, 9.257, 16.603], [8.143, 2.005, 24.308], [1.595, 10.75, 23.933], [7.906, 10.699, 20.16], [1.205, 3.512, 19.066], [3.619, 2.015, 20.639], [9.509, 2.002, 22.832], [5.701, 2.001, 24.361], [6.845, 7.252, 23.935], [7.881, 3.654, 20.333], [2.893, 9.002, 24.306], [2.729, 7.237, 20.274], [2.893, 2.003, 24.301], [9.212, 9.002, 20.646], [8.14, 5.503, 24.304], [4.259, 5.503, 22.833], [9.356, 7.014, 18.69], [8.144, 9.002, 24.308], [8.093, 10.753, 22.35], [0.016, 5.337, 19.048], [5.372, 3.752, 22.547], [2.844, 7.252, 22.349], [5.702, 9.004, 24.359], [1.776, 1.43, 15.415], [0.12, 10.75, 22.546], [3.984, 7.34, 18.692], [4.261, 2.002, 22.83], [6.847, 10.752, 23.937], [5.372, 7.254, 22.545], [9.112, 10.765, 18.508], [1.011, 9.569, 14.521], [6.737, 9.044, 20.469], [7.858, 0.676, 16.278], [0.316, 8.944, 18.046], [8.756, 9.668, 12.348], [6.564, 10.696, 18.527], [6.338, 4.21, 14.436], [4.294, 5.161, 14.893], [2.013, 5.231, 15.492], [7.762, 4.478, 16.573], [1.515, 5.614, 20.419], [5.194, 9.514, 12.848], [0.45, 3.251, 14.829], [4.044, 10.648, 15.057], [4.08, 10.68, 18.829], [6.602, 7.354, 18.659], [9.264, 5.471, 20.745], [3.951, 6.17, 10.681], [9.056, 3.844, 18.691]]}, "run_times": ["melt and quench of 2 cells with the learned potential PET-MAD, 64 runs (164 atoms): 1,995 to 6,386 s each on 4 vCPUs (AMD EPYC, Intel Xeon).", "r²SCAN relaxation, 128 runs (164 atoms): 280 to 3,078 s each on 16 vCPUs (AMD EPYC, Intel Xeon).", "HSE06 single point, 4 runs (164 atoms): 790 to 1,304 s each on 16 vCPUs (AMD EPYC, Intel Xeon)."]}